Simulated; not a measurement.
{"formula": "ScPSe2S2", "space_group": "P-1", "property": "effective masses", "method": {"name": "r²SCAN+rVV10 without spin–orbit coupling or phonons, as the bare bands' conductivity masses, averaged over each edge's carriers at 300 K", "program": "The DFT code and BoltzTraP2 26.3.1", "known_error": "In our tests against HSE06 with spin–orbit coupling, r²SCAN's mean masses were 8% off for the electrons of 12 semiconductors and 13% off for the holes of nine, which were mostly too light."}, "notes": ["A carrier's mass is the harmonic mean over directions.", "The distance to the next band is the least at one k-point, among the states within 0.1 eV of the edge.", "Coordinates of k are in the reciprocal axes of the conventional cell.", "The remaining notes are on the crystal's structure and ground state.", "The gap in r²SCAN+rVV10 is typically 20 to 30% too narrow, by our tests."], "structure": {"cell": {"a": 6.297, "b": 6.659, "c": 6.707, "alpha": 84.71, "beta": 87.87, "gamma": 83.47}, "sites": [["Sc", "2i", 0.2034, 0.1943, 0.0635], ["P", "2i", 0.3088, 0.7665, 0.8063], ["Se", "2i", 0.1028, 0.5293, 0.7578], ["Se", "2i", 0.3955, 0.7742, 0.1227], ["S", "2i", 0.0914, 0.0204, 0.7479], ["S", "2i", 0.4222, 0.2476, 0.3646]], "relaxed_in": "r²SCAN+rVV10", "starting_structure": "a calculated one from the Open Quantum Materials Database"}, "values": {"electron_mass_mₑ": 1.1, "electron_masses_by_direction_mₑ": {"at 22° from a": 0.73, "at 21° from the normal to the ac plane": 0.99, "at 18° from the normal to the ab plane": 2.9}, "electron_mass_within_layers_mₑ": 0.87, "electron_density_of_states_mass_mₑ": 1.8, "effective_density_of_conduction_states_at_300_K_per_cm3": 6e+19, "conduction_bottom_at": "near k = (0.1, 0.04, 0.31)", "distance_to_the_next_conduction_band_eV": 0.46, "hole_mass_mₑ": 1.6, "hole_masses_by_direction_mₑ": {"at 14° from [1−1−1]": 1.0, "at 25° from [11−1]": 1.5, "at 20° from [101]": 4.7}, "hole_mass_within_layers_mₑ": 1.8, "hole_density_of_states_mass_mₑ": 2.6, "effective_density_of_valence_states_at_300_K_per_cm3": 1e+20, "valence_top_at": "zone-boundary point k = (0.5, 0, 0)", "distance_to_the_next_valence_band_eV": 0.17}, "ground_state": {"method": "r²SCAN+rVV10", "program": "dft", "energy_above_hull_meV_per_atom": 3, "magnetic_order": "none"}, "run_times": {"this_property": ["r²SCAN+rVV10 single point with band energies, 5 runs (12 atoms, 36 k-points): from 10 s (bands at 101 k-points) to 20 s (bands at 320 k-points) on 16 vCPUs (AMD EPYC), summing to 75 s.", "r²SCAN+rVV10 single point with band energies (12 atoms, 36 k-points, bands at 1 k-point): 11 s on 4 vCPUs (AMD EPYC).", "BoltzTraP2, band interpolation and Boltzmann transport (12 atoms, 4 bands, 595 irreducible k-points): 12 s on 4 vCPUs (AMD EPYC).", "Together these used 22 vCPU-minutes."]}}